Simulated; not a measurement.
{"title": "Selective deposition: binding and first reactions of HfCl₄ [hafnium tetrachloride] on θ-TaN(0001), with a full layer of NH in the places of the next N", "notation": "A star marks what is bound to the surface.", "series": [{"series": "Selective deposition: HfCl₄ [hafnium tetrachloride] on each surface", "what_changes": "the surface"}, {"series": "Selective deposition: each precursor on θ-TaN(0001), with a full layer of NH in the places of the next N", "what_changes": "the precursor"}], "method": {"slab": "The slab was cut from the bulk crystal, with 7 atomic layers, and Ta outermost on both sides. The lowest 3 are held at the bulk's places. For this record DFT relaxed all but the 36 held atoms of the slab's 108 (Ta₄₈N₄₈H₁₂), in a periodic cell of 10.15 by 10.15 Å at 120° (0.89 nm²) that is 30 Å high.", "dft": "Plane-wave PAW DFT, with a cutoff of 510 eV (around which the plane waves fade out), a 3×3 mesh of k-points shifted from Γ by 0.5 and 0.5 of a step, Gaussian smearing of 0.2 eV and a dipole correction. Each gas is one molecule in a box, at the same cutoff. Structures were converged on r²SCAN+rVV10's own forces, to 0.03 eV/Å unless a doubt says otherwise, by our optimiser, in which a learned potential only chooses the next point. Each energy is then a single point with a search for lower electronic states, magnetic ones included. The values in optB88-vdW, rev-vdW-DF2 and RPBE are such single points on r²SCAN+rVV10's structures, and not those methods' own minima or saddles. RPBE has no dispersion term, so can put a state that dispersion binds, as it does a large adsorbed molecule, far too high.", "search_for_poses": "Poses of the whole molecule were proposed by the learned potential PET-MAD-S 1.6.0 and another learned potential, from 208 starts and by brief heating. DFT relaxed 5 of the lowest. The bound state is the lowest that stayed whole, of those and of the reactions' own starts, and a lower one may exist.", "search_for_reactions": "The sorts of reaction were chosen by rule, from the molecule's groups and the face's sites. Each was searched with the potential PET-MAD (PET-MAD-S 1.6, learned from r²SCAN without spin), with D3(BJ) added, from many docked starts at a few sites of each kind and from the lowest poses, by climbing from half-made bonds and by driving them. DFT followed the likeliest paths of the likeliest sorts, going by their tops and by how firmly their products are held. A product is its own path's, and a lower one may lie at another site. A saddle has a negative curvature in DFT, and was followed down on both sides. No barrier was searched for between the gas, the bound state and a path's own start. A lower path, or another reaction altogether, may exist.", "warnings": "The optimiser's points go through the program's interface for dynamics, which can warn of a trajectory's energy whenever the search jumps to an unrelated structure. A real change of electronic state at a given structure shows against its single point, and is then listed as a doubt.", "states": "All of these are r²SCAN+rVV10's, unless a key names another method. An atom's number is its place in the cell, and a bonded neighbour is any atom within about 1.3 times the sum of the covalent radii, which at a saddle can be a mere contact. Energies count from the surface before the step, with any arriving gas far away. An imaginary wavenumber is from DFT's curvature along a direction that the optimiser's model gave, so its size is a lower limit. Atoms' moments are Hirshfeld's. Where a molecule has no bound empty level, its LUMO is a state of its box. The dipole is the whole cell's, and is positive where its positive end is on top. Lists of vibrations hold the other atoms still, and so can give a smaller imaginary one. Positions are those of the molecule and the atoms that hold it, with the vacuum along +z."}, "known_errors": ["This method's transition states missed our check against measurements: r²SCAN+rVV10 put 18 of 19, mostly of small molecules on silicon and metals, lower against the gas than experiments do, and was off by 0.38 eV on average (76% of their mean size, or 3.7 decades in a rate at 250 °C), and rev-vdW-DF2 by 0.30 eV (59%). A second check judged r²SCAN+rVV10's mean errors by pass marks that we fixed beforehand. Its measurements are mostly of small molecules, and its desorptions mostly of weakly bound ones, near 200 K. The 55 free-energy barriers to desorption from metals were 22% off, mostly too high, which passes, but is no better than guessing one value for all (rev-vdW-DF2 was 30% off, mostly too low, and misses). Without Au and Ag r²SCAN+rVV10's error is 32%, which would miss. The 31 on bare oxides and graphite were 18% off, which passes (rev-vdW-DF2 was 29% off, and misses). The 20 prefactors of desorption were 1.5 decades off, mostly too high, which only just passes, but is no better than guessing one value for all. The 16 free-energy barriers to a first reaction on metals were 26% off, mostly too low, which misses (rev-vdW-DF2 was 26% off, mostly too low, and misses). The 14 free-energy barriers to a layer's decomposition on metals were 51% off, mostly too high, which misses, and is no better than guessing one value for all (rev-vdW-DF2 was 50% off, and misses). The worst was four times too high, in a perfect layer that left its fragments no free site, and 3 more layers gave no value. The 10 chances that a precursor reacts at a collision were 4.2 decades off, too high in 8, which misses, and is no better than guessing one value for all (rev-vdW-DF2 was 4.0 decades off, too high in 8, and misses). About half of those references are our estimates from the dose that saturates a face, whereas the calculation is for its best site. The 12 chances that H₂ or CH₄ reacts at a collision with a metal were 1.6 decades off, too high in 12, which passes (rev-vdW-DF2 was 1.0 decades off, too high in 10, and passes). The 43 full layers' densities were 27% off, which misses. On metals the outcome was right for 42 of 43 molecules that react on heating, and 18 of 27 that leave whole, which misses. Another 5 of its slowest cases hadn't ended. No rate was checked for a precursor of Mo, Ru or Hf, on a native oxide, or for any precursor on a layer.", "In r²SCAN+rVV10, 39 bound states moved by 0.02 eV on average (1% of the binding), and by 0.2 eV at most. The tops of 34 fastest reactions moved by 0.11 eV (11% of the barrier): four were lower by 0.1 to 0.5 eV, and three were higher, the worst by 0.8 and 1.2 eV. Once a slower reaction's top fell by 0.5 eV, which made it the fastest. Both searches share their potentials and their rules for sites, so they can miss the same path.", "Outside the rates, energies are electronic ones, extrapolated to no smearing, with no zero-point, thermal or entropy terms and no spin–orbit coupling. They hold for this slab and coverage, and the slab's size wasn't varied for this case.", "The face is one ideal slab, without steps, defects or impurities other than any that its description names, and it carries one such molecule in each cell.", "These are calculated steps on ideal slabs, and no forecast of whether or where a film grows, even where the methods agree. A rule that we built on such steps called 22 of 50 published cases of selective deposition rightly (44%), where always saying “no selectivity” gets 25."], "doubts": ["Some of these results are doubtful; see the notes after them."], "binding": {"value": {"quantity": "adsorption energy, which is negative where it binds. With its sign turned it's the barrier to desorption, if none lies in the way of adsorption", "eV": {"r²SCAN+rVV10": -1.53, "optB88-vdW": -1.26, "rev-vdW-DF2": -1.15, "RPBE": 0.57}, "agreement": "The slab's 3 methods with dispersion agree on the sign, and span 0.38 eV, or 25% of r²SCAN+rVV10's value. RPBE, without dispersion, has the opposite sign to r²SCAN+rVV10."}, "relaxed_poses_above_the_lowest_in_r²SCAN+rVV10_eV": "0.00, 0.00, 0.00, 0.00, 0.00. These are the relaxations' own energies, before any search for a lower magnetic state.", "held_by": "2 bonds between its Hf and the face's N and 7 hydrogen bonds between its Cl and the face's H", "shortest_distances_Å": {"its Hf to the face's N": 2.28, "its Cl to the face's H": 2.3}, "its_most_stretched_bond": "Hf–Cl, by 7%", "states": {"the surface alone": {"bonded_neighbours_Å": {"N103": "H104 1.01, Ta82 2.09, Ta73 2.09, Ta83 2.09", "N107": "H108 1.01, Ta73 2.09, Ta84 2.09, Ta76 2.09"}, "bader_charges_e": {"N103": -1.43, "N107": -1.43}, "moments_muB": {"cell": 0.34, "N103": 0.02, "N107": 0.02}, "work_function_eV": 2.92, "cell's_moment_by_method_muB": {"r²SCAN+rVV10": 0.3, "rev-vdW-DF2": 0.0, "optB88-vdW": 0.0, "RPBE": 0.0}, "dipole_e_Å": 1.13}, "the free molecule": {"bonded_neighbours_Å": {"Hf109": "Cl113 2.30, Cl110 2.30, Cl112 2.30, Cl111 2.30"}, "bader_charges_e": {"Hf109": 2.39}, "homo_lumo_gap_eV": {"r²SCAN+rVV10": 5.88}}, "the bound molecule": {"bonded_neighbours_Å": {"N103": "H104 1.03, Ta82 2.12, Ta73 2.14, Ta83 2.21, Hf109 2.28", "N107": "H108 1.03, Ta84 2.12, Ta73 2.14, Ta76 2.22, Hf109 2.28", "Hf109": "N107 2.28, N103 2.28, Cl112 2.45, Cl110 2.45, Cl111 2.47, Cl113 2.47"}, "bader_charges_e": {"N103": -1.57, "N107": -1.57, "Hf109": 2.48, "sum over the atoms from the gas": -0.19}, "moments_muB": {"cell": 0.55, "N103": 0.01, "N107": 0.01, "Hf109": 0.0}, "work_function_eV": 6.24, "dipole_e_Å": -0.5}}, "vibrations": {"method": "r²SCAN+rVV10, harmonic, with imaginary wavenumbers written as negative", "moving_atoms": "H2Cl4HfN2", "zero_point_energy_less_the_reactants_eV": 0.0, "wavenumbers_per_cm": [3215, 3212, 906, 889, 698, 692, 603, 578, 504, 452, 444, 430, 305, 283, 275, 245, 192, 178, 168, 152, 125, 119, 105, 103, 55, 41, 32]}, "positions_Å": "Ta73 -2.53 4.42 14.66; Ta76 0.00 2.94 14.62; Ta82 -5.06 2.93 14.64; Ta83 -5.07 5.86 14.63; Ta84 -2.54 1.48 14.65; N103 -4.20 4.34 15.98; H104 -4.64 4.93 16.71; N107 -1.76 2.93 15.98; H108 -1.03 2.84 16.71; Hf109 -3.07 3.48 17.76; Cl110 -5.26 2.88 18.67; Cl111 -0.86 4.12 18.66; Cl112 -2.48 1.28 18.67; Cl113 -3.62 5.71 18.66"}, "notes_on_the_binding": ["In optB88-vdW the atoms' moments differ much from r²SCAN+rVV10's in the surface alone and the bound molecule.", "In rev-vdW-DF2 the atoms' moments differ much from r²SCAN+rVV10's in the surface alone and the bound molecule.", "In RPBE the atoms' moments differ much from r²SCAN+rVV10's in the surface alone and the bound molecule."], "reactions": [{"sort": "exchange of its Cl with the face's N–H", "equation": "N–H* + HfCl₄ → N–HfCl₃* + HCl", "reacting_bonds": {"where_the_path's_search_began": "at an NH bonded to three Ta, with that group's own hydrogen", "bonds_to_form": ["H86–Cl111", "Hf109–N85"], "bonds_to_break": ["N85–H86"], "bonds_free_to_break_or_stay": ["Hf109–Cl111"]}, "outcome": "One saddle was found on the path.", "doubts": ["Some of these results are doubtful; see the notes after them."], "values": [{"quantity": "barrier, from the bound molecule to the highest saddle", "eV": {"r²SCAN+rVV10": 0.44, "optB88-vdW": 0.47, "rev-vdW-DF2": 0.42, "RPBE": 0.48}, "agreement": "The slab's 3 methods with dispersion span 0.05 eV, or 11% of r²SCAN+rVV10's value."}, {"quantity": "energy of the highest saddle, from the reactants apart", "eV": {"r²SCAN+rVV10": -1.09, "optB88-vdW": -0.8, "rev-vdW-DF2": -0.73, "RPBE": 1.04}, "agreement": "The slab's 3 methods with dispersion agree on the sign, and span 0.36 eV, or 33% of r²SCAN+rVV10's value. RPBE, without dispersion, has the opposite sign to r²SCAN+rVV10."}, {"quantity": "reaction energy with all the products on the surface, from the reactants apart", "eV": {"r²SCAN+rVV10": -1.6, "optB88-vdW": -1.35, "rev-vdW-DF2": -1.23, "RPBE": 0.25}, "agreement": "The slab's 3 methods with dispersion agree on the sign, and span 0.37 eV, or 23% of r²SCAN+rVV10's value. RPBE, without dispersion, has the opposite sign to r²SCAN+rVV10."}, {"quantity": "reaction energy with the by-product in the gas, from the reactants apart", "eV": {"r²SCAN+rVV10": -1.14, "optB88-vdW": -0.89, "rev-vdW-DF2": -0.83, "RPBE": 0.28}, "agreement": "The slab's 3 methods with dispersion agree on the sign, and span 0.31 eV, or 27% of r²SCAN+rVV10's value. RPBE, without dispersion, has the opposite sign to r²SCAN+rVV10."}, {"quantity": "desorption energy of the by-product, which includes the surface's relaxation afterwards, with no barrier searched for", "eV": {"r²SCAN+rVV10": 0.46, "optB88-vdW": 0.46, "rev-vdW-DF2": 0.41, "RPBE": 0.03}, "agreement": "The slab's 3 methods with dispersion agree on the sign, and span 0.05 eV, or 11% of r²SCAN+rVV10's value."}], "notes": ["In optB88-vdW the atoms' moments differ much from r²SCAN+rVV10's in the surface before the step, the path's start, the saddle, the path's end and the surface after the step.", "In rev-vdW-DF2 the atoms' moments differ much from r²SCAN+rVV10's in the surface before the step, the path's start, the saddle, the path's end and the surface after the step.", "In RPBE the atoms' moments differ much from r²SCAN+rVV10's in the surface before the step, the path's start, the saddle, the path's end and the surface after the step."], "states": [{"state": "the path's start", "is": "a minimum", "energy_eV": -1.45, "lengths_Å": {"H86–Cl111": 2.01, "Hf109–N85": 2.27, "N85–H86": 1.05, "Hf109–Cl111": 2.53}, "bonded_neighbours_Å": {"N85": "H86 1.05, Ta73 2.11, Ta77 2.12, Ta74 2.17, Hf109 2.27", "H86": "N85 1.05, Hf109 2.34", "Hf109": "N85 2.27, N107 2.43, N91 2.43, H86 2.34, Cl113 2.45, Cl110 2.48, Cl112 2.48, Cl111 2.53", "Cl111": "Hf109 2.53"}, "bader_charges_e": {"N85": -1.61, "H86": 0.45, "Hf109": 2.5, "Cl111": -0.66, "sum over the atoms from the gas": -0.16}, "moments_muB": {"cell": 0.46, "N85": 0.01, "H86": 0.0, "Hf109": 0.0, "Cl111": 0.0}, "work_function_eV": 6.37, "dipole_e_Å": -0.56, "other_bonds_since_the_reactants": "H86–Hf109, N91–Hf109 and N107–Hf109 formed"}, {"state": "the saddle", "is": "a saddle", "energy_eV": -1.09, "lengths_Å": {"H86–Cl111": 1.49, "Hf109–N85": 2.19, "N85–H86": 1.43, "Hf109–Cl111": 3.34}, "angles_deg": {"N85–H86–Cl111": 174, "Hf109–Cl111–H86": 43, "H86–N85–Hf109": 83, "Cl111–Hf109–N85": 59}, "imaginary_wavenumber_per_cm": 627, "bonded_neighbours_Å": {"N85": "Ta74 2.13, Ta77 2.15, Ta73 2.15, Hf109 2.19", "H86": "Cl111 1.49", "Hf109": "N85 2.19, N107 2.28, N91 2.29, Cl110 2.41, Cl112 2.41, Cl113 2.47", "Cl111": "H86 1.49"}, "bader_charges_e": {"N85": -1.6, "H86": 0.41, "Hf109": 2.49, "Cl111": -0.54}, "moments_muB": {"cell": 0.67, "N85": 0.02, "H86": 0.0, "Hf109": 0.0, "Cl111": 0.01}, "work_function_eV": 6.2, "dipole_e_Å": -0.48, "other_bonds_since_the_reactants": "N91–Hf109 and N107–Hf109 formed"}, {"state": "the path's end", "is": "a minimum", "energy_eV": -1.6, "lengths_Å": {"H86–Cl111": 1.29, "Hf109–N85": 2.09, "N85–H86": 3.61, "Hf109–Cl111": 4.63}, "bonded_neighbours_Å": {"N85": "Ta74 2.05, Ta73 2.10, Ta77 2.10, Hf109 2.09", "H86": "Cl111 1.29", "Hf109": "N85 2.09, N107 2.28, N91 2.28, Cl112 2.42, Cl110 2.42, Cl113 2.48", "Cl111": "H86 1.29"}, "bader_charges_e": {"N85": -1.58, "H86": 0.33, "Hf109": 2.47, "Cl111": -0.33}, "moments_muB": {"cell": 0.7, "N85": 0.02, "H86": 0.0, "Hf109": 0.01, "Cl111": 0.0}, "work_function_eV": 5.79, "dipole_e_Å": -0.28, "other_bonds_since_the_reactants": "N91–Hf109 and N107–Hf109 formed"}, {"state": "the surface after the step", "is": "a minimum", "lengths_Å": {"Hf109–N85": 2.09}, "bonded_neighbours_Å": {"N85": "Ta74 2.06, Ta73 2.10, Ta77 2.10, Hf109 2.09", "Hf109": "N85 2.09, N91 2.30, N107 2.30, Cl112 2.41, Cl110 2.41, Cl113 2.48"}, "bader_charges_e": {"N85": -1.58, "Hf109": 2.47}, "moments_muB": {"cell": 0.71, "N85": 0.03, "Hf109": 0.01}, "work_function_eV": 5.77, "cell's_moment_by_method_muB": {"r²SCAN+rVV10": 0.7, "rev-vdW-DF2": 0.0, "optB88-vdW": 0.0, "RPBE": 0.0}, "dipole_e_Å": -0.26, "other_bonds_since_the_reactants": "N91–Hf109 and N107–Hf109 formed"}, {"state": "the leaving gas", "is": "a molecule of HCl", "lengths_Å": {"H86–Cl111": 1.28}, "bonded_neighbours_Å": {"H86": "Cl111 1.28", "Cl111": "H86 1.28"}, "bader_charges_e": {"H86": 0.29, "Cl111": -0.29}, "homo_lumo_gap_eV": {"r²SCAN+rVV10": 7.77}}], "vibrations_at_its_top": {"method": "r²SCAN+rVV10, harmonic, with imaginary wavenumbers written as negative", "moving_atoms": "H4Cl4HfN3", "zero_point_energy_less_the_reactants_eV": -0.15, "wavenumbers_per_cm": [3352, 3351, 3221, 1084, 946, 837, 826, 802, 763, 705, 689, 684, 624, 572, 569, 508, 495, 461, 444, 427, 314, 301, 265, 260, 180, 160, 154, 130, 122, 115, 107, 84, 75, 64, 42, -598]}, "positions_Å": {"the saddle": "Ta73 -2.54 4.40 14.66; Ta74 -2.52 7.30 14.65; Ta77 -0.01 5.87 14.66; N85 -1.69 5.86 15.99; H86 -2.11 6.60 17.14; N91 0.81 4.39 15.96; N107 -1.67 2.96 15.96; Hf109 -0.89 4.48 17.48; Cl110 -2.89 3.94 18.73; Cl111 -2.46 7.27 18.43; Cl112 0.61 5.90 18.73; Cl113 0.18 2.57 18.62", "the surface after the step": "Ta73 -2.54 4.40 14.64; Ta74 -2.52 7.29 14.66; Ta77 0.00 5.87 14.64; N85 -1.69 5.86 15.88; N91 0.81 4.41 15.97; N107 -1.69 2.97 15.97; Hf109 -0.98 4.62 17.41; Cl110 -2.99 4.52 18.74; Cl112 0.13 6.30 18.74; Cl113 0.08 2.77 18.69"}, "notes_on_the_results": {"doubts": ["The single point of the path's start, whose energy is the one used, lies 0.05 eV below the run that made its structure, so the two are probably in different electronic states.", "The single point of the saddle, whose energy is the one used, lies 0.08 eV below the run that made its structure, so the two are probably in different electronic states.", "The single point of the path's end, whose energy is the one used, lies 0.08 eV below the run that made its structure, so the two are probably in different electronic states.", "The single point of the surface after the step, whose energy is the one used, lies 0.07 eV below the run that made its structure, so the two are probably in different electronic states."]}}], "rates": {"about": "Rates are by transition-state theory, from each named method's energies on r²SCAN+rVV10's structures, with a value for each temperature. The spread is the range of the methods' logarithms. rev-vdW-DF2 and optB88-vdW are close kin, so their agreement shows little. Gases are ideal, with their translation, rigid rotation, symmetry number and spin. Calculated vibrations are r²SCAN+rVV10's harmonic ones, of the whole molecule and of the surface's light atoms that it engages. A small imaginary one counts as real, and any under 50 cm⁻¹ is raised to that. Every site is taken to cover 0.2 nm², to match the calculated one, to ignore its neighbours and to trap each molecule that strikes it while it's empty. Desorption follows from that by detailed balance. “At once” marks a constant over kT/h, about 10¹³ s⁻¹, where this theory fails and no spread is given. A reaction's rate is how fast an unreacted site is converted for good, if that were its only reaction. A product can fall back until its by-product leaves, or until a further step uses it up, which is assumed to take a second. Only the time that a site spends unreacted is counted, so a rate can exceed that step's. The rate includes the wait for a molecule, so it can't exceed the collisions, and methods that all reach that limit may still differ on the barrier. Tunnelling, other conformers and a weakly bound molecule's free gliding are left out, so the spread isn't the whole error. These are single steps on an ideal face, and not rates of growth.", "celsius": [150, 250, 350, 450], "gas_pressure_Pa": 10, "log10_collisions_with_a_site_per_second": [4.2, 4.1, 4.1, 4.0], "the_whole_molecule": {"vibrations": "calculated", "entropy_of_adsorption_J_per_mol_K_at_250_C_and_1_bar": -186, "desorption": {"log10_prefactor_per_second_at_250_C": 17.6, "arrhenius_activation_energy_eV_at_250_C": {"r²SCAN+rVV10": 1.44, "rev-vdW-DF2": 1.06, "optB88-vdW": 1.18}, "log10_rate_constant_per_second": {"r²SCAN+rVV10": [0.4, 3.7, 5.9, 7.5], "rev-vdW-DF2": [4.9, 7.4, 9.0, 10.1], "optB88-vdW": [3.6, 6.3, 8.1, 9.3], "spread": [4.5, 3.7, 3.1, 2.6]}}, "log10_share_of_sites_taken_if_it_did_not_react": {"r²SCAN+rVV10": [0.0, -0.1, -1.8, -3.5], "rev-vdW-DF2": [-0.8, -3.3, -4.9, -6.1], "optB88-vdW": [-0.1, -2.2, -4.0, -5.3], "spread": [0.8, 3.2, 3.1, 2.6]}}, "reactions": [{"equation": "N–H* + HfCl₄ → N–HfCl₃* + HCl", "vibrations": "calculated", "over_its_transition_state_from_the_bound_molecule": {"log10_prefactor_per_second_at_250_C": 13.0, "arrhenius_activation_energy_eV_at_250_C": {"r²SCAN+rVV10": 0.31, "rev-vdW-DF2": 0.29, "optB88-vdW": 0.34}, "log10_rate_constant_per_second": {"r²SCAN+rVV10": [9.4, 10.0, 10.5, 10.9], "rev-vdW-DF2": [9.6, 10.3, 10.7, 11.0], "optB88-vdW": [9.0, 9.8, 10.3, 10.7], "spread": [0.6, 0.5, 0.4, 0.3]}}, "log10_reverse_rate_constant_per_second": {"r²SCAN+rVV10": [5.9, 6.9, 7.6, 8.1], "rev-vdW-DF2": [6.0, 7.0, 7.6, 8.1], "optB88-vdW": [5.4, 6.5, 7.2, 7.8], "spread": [0.6, 0.5, 0.4, 0.3]}, "desorption_of_its_by_product": {"log10_prefactor_per_second_at_250_C": 14.3, "arrhenius_activation_energy_eV_at_250_C": {"r²SCAN+rVV10": 0.38, "rev-vdW-DF2": 0.32, "optB88-vdW": 0.38}, "log10_rate_constant_per_second": {"r²SCAN+rVV10": [9.8, 10.7, 11.3, 11.7], "rev-vdW-DF2": [10.5, 11.2, 11.7, 12.1], "optB88-vdW": [9.8, 10.7, 11.2, 11.6], "spread": [0.7, 0.5, 0.5, 0.5]}}, "log10_chance_that_a_colliding_molecule_reacts_before_it_leaves": {"r²SCAN+rVV10": [0.0, 0.0, 0.0, 0.0], "rev-vdW-DF2": [0.0, 0.0, 0.0, -0.1], "optB88-vdW": [0.0, 0.0, 0.0, 0.0], "spread": [0.0, 0.0, 0.0, 0.1]}, "log10_rate_per_site_per_second": {"r²SCAN+rVV10": [4.2, 4.1, 4.1, 4.0], "rev-vdW-DF2": [4.2, 4.1, 4.1, 4.0], "optB88-vdW": [4.2, 4.1, 4.1, 4.0], "spread": [0.0, 0.0, 0.0, 0.0]}}]}, "notes_on_the_results": {"doubts": ["θ-TaN has the structure of WC, and isn't the usual hexagonal phase, ε. Barrier films are mostly cubic or amorphous. The full, ordered layer is an idealised ending.", "The single point of the bound molecule, whose energy is the one used, lies 0.06 eV below the run that made its structure, so the two are probably in different electronic states."]}, "run_times": ["placing of the adsorbate's starts, by geometry alone: 2 s on 4 vCPUs (AMD EPYC).", "relaxations with a learned potential, and not DFT, 2 runs (113 atoms): 2 to 23 s each on one shared H100.", "anneals by molecular dynamics, and relaxations with a learned potential, and not DFT, 2 runs (111 to 113 atoms): 34 to 42 s each on one shared H100.", "search for poses with the learned potential PET-MAD-S 1.6.0 and D3 (113 atoms): 1,061 s on 16 vCPUs (AMD EPYC).", "r²SCAN+rVV10 relaxation, with the learned potential PET-MAD choosing the steps, 9 runs (108 to 113 atoms): 160 to 1,646 s each on 16 vCPUs (AMD EPYC, Intel Xeon).", "r²SCAN+rVV10 single point, with a search for lower electronic states, 8 runs (108 to 113 atoms): 3,574 to 12,898 s each on 32 vCPUs (AMD EPYC, Intel Xeon).", "r²SCAN+rVV10 relaxation of a molecule in the DFT code, with the learned potential PET-MAD choosing the steps, 2 runs (2 to 5 atoms): 25 to 29 s each on 8 vCPUs (AMD EPYC, Intel Xeon).", "r²SCAN+rVV10 single point of a molecule in the DFT code, with a search for lower electronic states, 2 runs (2 to 5 atoms): 30 to 35 s each on 8 vCPUs (AMD EPYC, Intel Xeon).", "search for the step's paths with the learned potential PET-MAD and D3(BJ) (113 atoms): 2,149 s on 16 vCPUs (Intel Xeon).", "r²SCAN+rVV10 search for saddles and their ends in the DFT code, with the learned potential PET-MAD choosing the steps (113 atoms): 1,320 s on 32 vCPUs (AMD EPYC).", "rev-vdW-DF2 single point of a molecule in the DFT code, with a search for lower electronic states, 2 runs (2 to 5 atoms): 24 to 25 s each on 8 vCPUs (AMD EPYC).", "optB88-vdW single point of a molecule in the DFT code, with a search for lower electronic states, 2 runs (2 to 5 atoms): 24 to 25 s each on 8 vCPUs (AMD EPYC).", "RPBE single point of a molecule in the DFT code, with a search for lower electronic states, 2 runs (2 to 5 atoms): 12 to 16 s each on 8 vCPUs (AMD EPYC).", "rev-vdW-DF2 single point, with a search for lower electronic states, 2 runs (108 to 113 atoms): 313 to 999 s each on 32 vCPUs (AMD EPYC, Intel Xeon).", "optB88-vdW single point, with a search for lower electronic states, 2 runs (108 to 113 atoms): 248 to 588 s each on 32 vCPUs (AMD EPYC, Intel Xeon).", "RPBE single point, with a search for lower electronic states, 2 runs (108 to 113 atoms): 478 to 714 s each on 32 vCPUs (AMD EPYC).", "rev-vdW-DF2 single points on 4 structures in the DFT code, with a search for lower electronic states (113 atoms): 1,473 s on 32 vCPUs (AMD EPYC).", "optB88-vdW single points on 4 structures in the DFT code, with a search for lower electronic states (113 atoms): 4,362 s on 32 vCPUs (Intel Xeon).", "RPBE single points on 4 structures in the DFT code, with a search for lower electronic states (113 atoms): 5,438 s on 32 vCPUs (Intel Xeon).", "r²SCAN+rVV10 force constants by finite differences in the DFT code, 7 runs (108 to 113 atoms): 3,006 to 15,759 s each on 16 vCPUs (AMD EPYC, Intel Xeon).", "r²SCAN+rVV10 force constants by finite differences in the DFT code, 2 runs (2 to 5 atoms): 33 to 136 s each on 8 vCPUs (AMD EPYC, Intel Xeon)."]}